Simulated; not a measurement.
{"formula": "PdTiO4", "space_group": "I4_1md", "property": "point defect", "of": {"defect": "interstitial H"}, "method": {"name": "HSE06 supercell at one k-point, with the atoms held where r²SCAN left them after a search in PBEsol, and corrected for its size", "program": "VASP 6.6.1, with our DFT code for the band gap and the permittivities, and pydefect 0.10.1 for the correction", "known_error": "Hydrogen's levels were 0.09 eV from measured ones on average in eight semiconductors."}, "notes": ["Charges from +1 to −1 were calculated, in a supercell of 96 atoms whose images lie 11.0 Å apart. There, at one mean-value k-point, away from Γ, VASP relaxed twelve defect structures with PBEsol, and then, with r²SCAN, the best at each charge that the defect held. A relaxation stops, often at its first step in the second functional, once it is predicted to gain under 4 meV more in the first or 8 meV in the second, and that gain is counted. One that runs out of steps may have up to 50 meV left. The size correction (after Kumagai and Oba) uses a static permittivity of 30 to 51 by axis.", "Only its likeliest places were calculated, so a lower one may have been missed. Only the nearest neighbours are listed, so longer bonds may be left out."], "caution": "Some of these results are doubtful; see the notes after them.", "values": {"host_band_gap_eV": 2.16, "stable_charges": [1, 0], "further_charges_may_be_stable": true, "transition_levels": [{"charges": "+1/0", "above_valence_band_eV": null, "below_conduction_band_eV": null}]}, "structure": {"cell": {"a": 6.477, "c": 6.044}, "sites": [["Pd", "4a", 0, 0, 0], ["Ti", "4a", 0, 0, 0.4919], ["O", "8b", 0, 0.305, 0.5038], ["O", "8b", 0, 0.306, 0.99]], "relaxed_in": "r²SCAN", "starting_structure": "a calculated one from the Alexandria database"}, "ground_state": {"method": "r²SCAN", "program": "our DFT code", "energy_above_hull_meV_per_atom": 27, "magnetic_order": "none"}, "notes_on_the_results": {"notes": ["VASP then ran HSE06 on two of the defect's structures and on the perfect cell, with the atoms held. Those are the states that were stable in r²SCAN or might become so, and the hybrid hasn't tested any other charge. The valence-band top is the perfect cell's highest level, moved by r²SCAN's step from its k-point to the true top, and the gap of 2.2 eV is HSE06's by our DFT code.", "As the Fermi level rises through the gap, the defect's charge goes from +1 to 0. (+1/0) isn't settled: at a charge of 0, not every starting structure settled in the search for a distortion that traps its electron. It isn't known whether the defect can turn negative.", "Counting from the valence-band top, the study from r²SCAN's energies, in the same gap, has (+1/0) not settled.", "At a charge of +1, it has 1 O at 1.01 Å.", "In HSE06 some of the charge is in a band at a charge of 0, so that state is left out.", "These further numbers aren't settled. A state at a charge of 0 isn't counted, since some of the charge is in a band. If it is counted, then by HSE06's own states, at +1 and 0, (+1/0) lies 0.13 eV below the conduction-band bottom. The energy of so spread an electron depends on the cell. At its one k-point, the perfect crystal's lowest empty level lies 0.02 eV above the conduction-band bottom, and the electron gains up to 0.13 eV by exchange with itself.", "The remaining notes are on the crystal's structure and ground state.", "In our tests on compounds of Rh, Ir, Pd, Pt or Au with oxygen or a halogen, so narrow a gap in r²SCAN was typically 45 to 65% narrower than HSE06's, which may itself be too wide."]}, "run_times": {"this_property": ["Our DFT code, r²SCAN single point (12 atoms, 72 k-points): 9 s on 4 vCPUs (Intel Xeon).", "Our DFT code, HSE06 single point with band energies (12 atoms, 5×5×5 k-mesh, bands at 5 k-points): 54 s on 16 vCPUs (Intel Xeon).", "Our DFT code, r²SCAN single point with band energies (12 atoms, 192 k-points, bands at 4 k-points): 11 s on 4 vCPUs (Intel Xeon).", "Our DFT code, r²SCAN DFPT Γ-point phonons, permittivity and Born charges with their ground state (12 atoms, 192 k-points, further k-points of its own for the field's response): 56 s on 16 vCPUs (Intel Xeon).", "pydefect, finite-size charge corrections, 13 runs: 2 to 3 s each on 4 vCPUs, summing to 27 s.", "Its runs, timed or not, include those on the perfect crystal, and the semilocal search for the defect's structures."]}}